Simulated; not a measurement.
{"formula": "ZnGa3Al4", "space_group": "Pmna", "property": "plasma frequency and Fermi velocity", "method": {"name": "r²SCAN", "program": "The DFT code and BoltzTraP2 26.3.1", "known_error": "In our tests on 28 metals, its plasma frequencies missed the measured ones by 13% in the median and were mostly too high, most of all in the magnets Fe and FeSn, at 1.7 and 2.6 times the measured."}, "notes": ["BoltzTraP2 interpolated the bands from 13875 irreducible k-points. The sums over the Fermi surface are at 300 K, without spin–orbit coupling. The plasma frequency is Drude's, unscreened. All electrons are taken to have one mean free path λ, which isn't calculated. Correlations that make electrons heavier are left out."], "structure": {"cell": {"a": 5.692, "b": 5.673, "c": 8.024}, "sites": [["Zn", "2a", 0, 0, 0], ["Ga", "2d", 0, 0.5, 0], ["Ga", "4g", 0.25, 0.242, 0.25], ["Al", "2b", 0.5, 0, 0], ["Al", "2c", 0.5, 0.5, 0], ["Al", "4g", 0.25, 0.7484, 0.25]], "relaxed_in": "r²SCAN", "starting_structure": "a calculated one from the Alexandria database"}, "values": {"plasma_frequency_eV": 9.73, "rms_fermi_velocity_1e5_m_per_s": 13.0, "resistivity_times_mean_free_path_1e-16_ohm_m2": 7.25, "lowest_plasma_frequency_eV": 9.67, "highest_plasma_frequency_eV": 9.76, "resistivity_times_mean_free_path_along_best_axis_1e-16_ohm_m2": 7.14, "resistivity_times_mean_free_path_along_worst_axis_1e-16_ohm_m2": 7.39}, "ground_state": {"method": "r²SCAN", "program": "dft", "energy_above_hull_meV_per_atom": 81, "magnetic_order": "none"}, "notes_on_the_results": {"notes": ["The plasma frequency is 9.76 eV along a, 9.75 along b and 9.67 along c, with a root mean square of 9.73. On their own k-mesh, these sums have 0.35 states per eV and atom at the Fermi level.", "The resistivity times λ is 7.14 × 10⁻¹⁶ Ω m² along a, 7.22 along b and 7.39 along c, with a harmonic mean of 7.25.", "The remaining notes are on the crystal's structure and ground state.", "The crystal's relaxation began in space group P2/m with 16 atoms in the primitive cell, and ended within 0.03 Å of the higher symmetry of space group Pmna."]}, "run_times": {"this_property": ["r²SCAN single point with band energies, 26 runs (16 atoms, 200 k-points): from 9 s (bands at 60 k-points) to 52 s (bands at 1,541 k-points) on 16 vCPUs (AMD EPYC), summing to 14 min.", "BoltzTraP2, band interpolation and Boltzmann transport, 5 runs (16 atoms): from 27 s (10 bands, 60 irreducible k-points) to 1.8 min (12 bands, 2,448 irreducible k-points) on 4 vCPUs (AMD EPYC), summing to 4.3 min.", "BoltzTraP2, band interpolation and Boltzmann transport, 2 runs (16 atoms, 12 bands): 3.4 min (6,732 irreducible k-points) and 12 min (13,875 irreducible k-points) on 32 vCPUs (Intel Xeon).", "Together these used 12 vCPU-hours."]}}